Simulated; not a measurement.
{"property": "binding of a point defect to a dislocation", "host": "Si", "host_structure": "diamond-cubic", "dislocation": "Frank partial of vacancy type", "burgers_vector": "1/3⟨111⟩, 3.14 Å long", "line": "⟨110⟩", "fault_plane": "{111}", "form": "5/7 ring, with every atom fourfold (rings as seen along the line), which in r²SCAN lies 0.07 eV/Å above the lowest form found", "defect": "Re in place of Si", "series": ["Substitutes for Si, and its vacancy, at the Frank partial of vacancy type in Si, by defect", "Re in place of Si at the dislocations of Si, by dislocation", "Substitutional Re at the Frank partial of vacancy type in diamond-cubic elements, by host"], "definition": "The defect's energy in the perfect crystal less that at its best place found at the core, each over the same cell without it, so that a positive value means attraction. The defect is defined by the atoms added and removed, and may take any shape. The main value has the Fermi level at the middle of each method's own gap, and on each side the charge that HSE06 makes stable there, among those found. The cores' own bands keep their filling.", "cell": "A periodic cell of 616 atoms, 15.4 Å long along the line, has two straight dislocations of opposite sign, joined by a ribbon of intrinsic stacking fault. Each lies 16 Å from the nearest other, and the cell was strained to cancel its mean stress, except along the line. One dislocation takes the defect.", "method": "Plane-wave PAW DFT in our DFT code, at 0 K, with no vibrations or spin–orbit coupling. Every run has a cutoff of 330 eV (the middle of its fade, and below the program's default for many elements) and Gaussian smearing of 0.01 eV. r²SCAN relaxed the structures, at its own lattice. The values in HSE06 and a dielectric-dependent r²SCAN hybrid (8.5% exact exchange, which is 1/ε∞ in r²SCAN) are single points on those. Each supercell's energy follows our DFT code's search for lower electronic states, magnetic ones included. The reference is a perfect supercell of 576 atoms with the same length along the line. Forces are under 0.02 eV/Å, at the k-point (¼, ¼, ¼). Charged cells have Kumagai and Oba's correction, with r²SCAN's static permittivity (a mean of 11.7), and the two cells are aligned by the potential at the atoms farthest from the cores. A charge counts only where our own test finds its carriers bound to the defect, and not spread through the cell or along a core. A carrier that only a hybrid's own relaxation would trap is missed.", "search": "At the core the learned potential PET-MAD made 65 relaxations, from unlike sites and from random leaps. At each charge of the main search another learned potential relaxed 45 starts. DFT relaxed 14 structures: the lowest of those and some sites picked for their strain or bonding, and at other charges its own lowest. The perfect crystal was searched likewise, with 6 in DFT.", "known_errors": "This kind of calculation missed its small check against measurements. In Si, r²SCAN binds neutral O 44% and neutral B 90% more strongly than measured, and neutral Au 53% more weakly, though measurements average over sites. A weaker check of sites, mostly against images of nitride alloys, passed with 9 of 10: in eight cases in GaN, AlN and diamond (four from one experiment) r²SCAN puts the solute on the observed side of the core, as its size alone would, and in GaN it picks the dislocation that gathers more Al, but not the one that gathers more Mg. Binding energies in other hosts, and the charge levels, are unchecked. In 15 repeats, a cell with 1.8 times the atoms changed r²SCAN's binding by 0.025 eV (3%) on average, and by up to 0.08 eV (20%) for a charged dopant in GaAs. In 5, a longer line changed it by 0.016 eV (1%) on average. In 29 random cases, two searches from different seeds, one twice as wide and neither with exchanges of atoms, gave main values within 0.05 eV in 25. For a vacancy and an interstitial in SiC they differed by 0.6 and 0.7 eV (19 and 66%). In 6 cases the energy at some charge differed by over 0.1 eV, so the other charges and the levels are less sure. On 67 bindings in 14 semiconductors, r²SCAN in VASP differed by 0.024 eV (2%) on average, and at most by 0.18 eV (43%), for Cu in InP. That leaves out five in which VASP ended in another spin state, and those in which it gave no value. In 58 tests of r²SCAN, PBEsol and RPBE on small cells, these settings gave forces within 0.5% of those at 600 eV with the default cores.", "charge": {"at_the_core": 0, "in_the_perfect_crystal": -1}, "binding_energy_eV": {"r²SCAN": 1.52, "HSE06": 1.72, "dielectric-dependent r²SCAN hybrid": 1.57}, "agreement": "All find attraction. They span 0.20 eV, or 12% of their mean size.", "by_charge": {"+1": {"r²SCAN at the core": "7 Si at 2.40–2.70 Å, 0.0 μB", "r²SCAN in the perfect crystal": "9 Si at 2.37–2.89 Å, 0.0 μB, and metastable, as freeing carriers to a band gains 1.17 eV"}, "0": {"r²SCAN at the core": "6 Si at 2.36–2.57 Å, 1.0 μB", "r²SCAN in the perfect crystal": "4 Si at 2.37 Å, 1.0 μB", "binding_eV": {"r²SCAN": 1.7, "HSE06": 1.81}}, "−1": {"r²SCAN at the core": "7 Si at 2.44–2.64 Å, 0.0 μB", "r²SCAN in the perfect crystal": "4 Si at 2.34 Å, 0.0 μB", "binding_eV": {"r²SCAN": 1.45, "HSE06": 1.62}}}, "charge_levels": {"about": "Transitions between the charges that count, in eV above the perfect crystal's valence edge, so with no shallow, hydrogen-like ones. HSE06 has only the charges that r²SCAN makes stable, or nearly so, in or near its gap, at the core or in the crystal. The core's are given only within the window in which the clean core stays neutral, as judged by the clean array's bands and by opening a bond to trap two carriers.", "r²SCAN": {"crystal's_gap": 0.77, "in_the_perfect_crystal": {"0/−1": 0.21}, "window": [0.15, 0.54], "at_the_core": {"0/−1": 0.46}, "binding_eV_with_the_Fermi_level_at_the_window's_ends": [1.7, 1.45]}, "HSE06": {"crystal's_gap": 1.15, "in_the_perfect_crystal": {"0/−1": 0.48}, "window": [0.17, 0.92], "at_the_core": {"+1/0": 0.37, "0/−1": 0.67}, "binding_eV_with_the_Fermi_level_at_the_window's_ends": [2.01, 1.62]}}, "by_place": {"about": "r²SCAN's binding at each unlike place that it relaxed, with the charge 0 there and in the perfect crystal.", "columns": ["x from the core's middle (Å)", "y", "the clean site's volume (% over the crystal's)", "nearest atoms", "binding (eV)"], "rows": [[1.0, -0.8, 5.8, "6 Si at 2.36–2.57 Å", 1.7], [1.0, 1.2, -5.0, "7 Si at 2.44–2.68 Å", 1.66], [0.4, -0.1, -3.4, "6 Si at 2.33–2.58 Å", 1.61], [0.1, 1.2, -5.0, "6 Si at 2.34–2.66 Å", 1.55], [-2.0, 0.8, -10.0, "8 Si at 2.37–2.78 Å", 0.96], [2.6, 2.6, 9.8, "4 Si at 2.36–2.52 Å", 0.27], [-7.3, 10.8, 0.2, "4 Si at 2.35–2.39 Å", 0.01, "between the dislocations"]]}, "structures_in_r²SCAN": {"about": "Of the main states. Atoms are given in Å from the guest, with z along the line, and at the core y normal to {111}. The crystal's nearest neighbours are 2.36 Å apart. A Löwdin charge depends on its basis, and suits only a comparison of the two places.", "clean_core": {"period_ang": 3.85, "in_7.70_ang_of_line": {"rings_of_3_4_5_or_7_atoms": {"5": 4, "7": 6}, "atoms_without_their_four_usual_neighbours": {}}, "shortest_and_longest_bonds_ang": {"Si–Si": [2.26, 2.56]}, "least_and_greatest_bond_angle_deg": [85, 134]}, "at_the_core": {"ang_from_the_core's_middle": 1.2, "side": "away from the extra half-plane (stretched)", "clean_site's_Voronoi_volume_percent_over_the_crystal's": 5.8, "clean_site's_neighbours": {"Si": 4}, "electron's_potential_energy_at_the_clean_site_over_the_far_atoms'_eV": -0.27, "nearest_atoms": "6 Si at 2.36–2.57 Å", "ang_off_its_site": 0.96, "host_atoms_that_moved_over_0.3_bonds": 2, "Lowdin_charge_e": 0.14, "moment_added_to_the_cell_muB": 1.0, "guest's_Hirshfeld_moment_muB": 0.5, "atoms": ["Re 0.00 0.00 0.00", "Si 1.63 1.07 -1.34", "Si -1.59 1.83 0.06", "Si -0.78 0.33 -2.31", "Si 1.73 0.96 1.51", "Si -1.06 0.44 2.21", "Si 0.49 -2.51 -0.19", "Si 0.85 -0.23 3.45", "Si -2.71 -1.15 -2.01", "Si -2.82 -1.15 1.91", "Si -3.92 -0.66 -0.07", "Si 1.71 -3.41 1.66", "Si -3.91 1.60 0.03"]}, "in_the_perfect_crystal": {"nearest_atoms": "4 Si at 2.34 Å", "ang_off_its_site": 0.0, "host_atoms_that_moved_over_0.3_bonds": 0, "Lowdin_charge_e": 0.06, "moment_added_to_the_cell_muB": 0.0, "charge_correction_eV": 0.07, "atoms": ["Re 0.00 0.00 0.00", "Si 1.10 -0.78 1.91", "Si 1.10 -0.78 -1.91", "Si -2.21 -0.78 0.00", "Si 0.00 2.34 0.00", "Si 0.00 0.00 3.85", "Si 0.00 0.00 -3.85", "Si -2.23 -3.14 0.00", "Si 1.11 -3.14 -1.93", "Si 3.33 0.00 -1.93", "Si 1.11 -3.14 1.93", "Si 3.33 0.00 1.93", "Si 2.22 3.15 0.00", "Si -3.34 0.00 -1.92", "Si -3.34 0.00 1.92", "Si -1.11 3.15 -1.92", "Si -1.11 3.15 1.92"]}}, "run_times": ["r²SCAN relaxation of the host alone in the dipole's cell, with a search for lower electronic states, in our DFT code (616 atoms): 462 s on 32 vCPUs (AMD EPYC).", "a search of a defect's sites and shapes, with the learned potential PET-MAD, 2 runs (576 to 616 atoms): 250 to 377 s each on 16 vCPUs (AMD EPYC, Intel Xeon).", "r²SCAN relaxation of the defect in the dipole's cell, with a search for lower electronic states, in our DFT code, 14 runs (616 atoms): 53 to 128 s each on one H100.", "relaxations with a learned potential, and not DFT, 6 runs (576 to 616 atoms): 4 to 14 s each on one shared H100.", "r²SCAN relaxation of the host after the guest has left, in the dipole's cell, with a search for lower electronic states, in our DFT code, 5 runs (616 atoms): 30 to 39 s each on one H100.", "HSE06 single point of the defect in the dipole's cell, with a search for lower electronic states, in our DFT code, 3 runs (616 atoms): 66 to 81 s each on one H100.", "HSE06 single point of the host alone in the dipole's cell, with a search for lower electronic states, in our DFT code (616 atoms): 51 s on one H200.", "r²SCAN relaxation of carriers that the clean core traps, in the dipole's cell, with a search for lower electronic states, in our DFT code, 2 runs (616 atoms): 401 to 707 s each on 32 vCPUs (AMD EPYC).", "dielectric-dependent r²SCAN hybrid single point of the defect in the dipole's cell, with a search for lower electronic states, in our DFT code (616 atoms): 119 s on one H100.", "dielectric-dependent r²SCAN hybrid single point of the host alone in the dipole's cell, with a search for lower electronic states, in our DFT code (616 atoms): 67 s on one H200.", "r²SCAN relaxation of the host alone in the perfect supercell, with a search for lower electronic states, in our DFT code (576 atoms): 321 s on 32 vCPUs (AMD EPYC).", "r²SCAN relaxation of the defect in the perfect supercell, with a search for lower electronic states, in our DFT code, 6 runs (576 atoms): 45 to 220 s each on one H100.", "HSE06 single point of the defect in the perfect supercell, with a search for lower electronic states, in our DFT code, 2 runs (576 atoms): 59 to 275 s each on one H100.", "HSE06 single point of the host alone in the perfect supercell, with a search for lower electronic states, in our DFT code (576 atoms): 47 s on one H100.", "dielectric-dependent r²SCAN hybrid single point of the defect in the perfect supercell, with a search for lower electronic states, in our DFT code (576 atoms): 73 s on one H100.", "dielectric-dependent r²SCAN hybrid single point of the host alone in the perfect supercell, with a search for lower electronic states, in our DFT code (576 atoms): 56 s on one H200."]}